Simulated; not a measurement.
{"formula": "Y5CuW8O32", "space_group": "C2", "property": "spin–orbit splittings at the band edges", "method": {"name": "r²SCAN with spin–orbit coupling", "program": "dft", "known_error": "In our tests on 11 semiconductors with no atom heavier than tellurium, r²SCAN's split-off energies were typically 5% under the measured ones (in Carrier and Wei, arXiv:cond-mat/0403409), while its gaps are usually too narrow, and its spin splittings have had only one test against measurement (Sakano et al., arXiv:1205.3005)."}, "notes": ["The bands, and so the gap, were made self-consistent with spin–orbit coupling, with no atom moved.", "Coordinates of k are in the reciprocal axes of the conventional cell.", "The remaining notes are on the crystal's structure and ground state.", "r²SCAN puts Cu's and Ag's filled d levels too high, so such a compound's gap is typically 0.8 to 1.5 eV too narrow, and can close."], "caution": "Some of these results are doubtful; see the notes after them.", "values": {"r²SCAN_gap_without_the_coupling_eV": 0.9, "r²SCAN_gap_with_the_coupling_eV": 0.85, "valence_top_at": "near k = (0.5, 0.17, 0)", "conduction_bottom_at": "near k = (0.08, 0, 0.08)", "valence_spin_splitting_meV": 3, "conduction_spin_splitting_meV": 8, "conduction_spin_splitting_coefficient_α_eV_Å": 0.12}, "structure": {"cell": {"a": 19.16, "b": 5.624, "c": 11.405, "beta": 111.24}, "sites": [["Y", "2a", 0, 0, 0], ["Y", "4c", 0.1445, 0.404, 0.2067], ["Y", "4c", 0.1504, 0.0424, 0.7069], ["Cu", "2b", 0, 0.3801, 0.5], ["W", "4c", 0.0563, 0.5203, 0.8334], ["W", "4c", 0.0572, 0.906, 0.3505], ["W", "4c", 0.1858, 0.8474, 0.0332], ["W", "4c", 0.1897, 0.5876, 0.5403], ["O", "4c", 0.012, 0.3334, 0.133], ["O", "4c", 0.0136, 0.5886, 0.6631], ["O", "4c", 0.0174, 0.0792, 0.6348], ["O", "4c", 0.0171, 0.8129, 0.1759], ["O", "4c", 0.099, 0.6102, 0.0159], ["O", "4c", 0.1071, 0.8453, 0.524], ["O", "4c", 0.1165, 0.1209, 0.3259], ["O", "4c", 0.123, 0.3104, 0.8311], ["O", "4c", 0.128, 0.0724, 0.0702], ["O", "4c", 0.1324, 0.6214, 0.3619], ["O", "4c", 0.1319, 0.8034, 0.8544], ["O", "4c", 0.1345, 0.3725, 0.5824], ["O", "4c", 0.229, 0.6992, 0.1872], ["O", "4c", 0.2364, 0.7479, 0.6933], ["O", "4c", 0.2437, 0.8971, 0.4835], ["O", "4c", 0.2471, 0.5428, 0.9874]], "relaxed_in": "r²SCAN", "starting_structure": "a guess, made by putting other elements into another crystal's structure, and relaxing or resizing it with learned potentials"}, "ground_state": {"method": "r²SCAN", "program": "dft", "energy_above_hull_meV_per_atom": 0, "magnetic_order": "none"}, "notes_on_the_results": {"notes": ["r²SCAN's gap with the coupling, 0.85 eV, is well under HSE06's with spin–orbit coupling, 1.89, which can make the spin splittings many times too large.", "Without the coupling, neither edge is a threefold level that lies clear of the other bands, so no split-off energy is given.", "Spins at the valence edge: the band's two branches lie 3.1 meV apart. The edge is a valley away from the k-points at which time reversal makes them meet, so it has no linear coefficient.", "Spins at the conduction edge: the band's two branches lie 8.4 meV apart. The edge lies 0.066 Å⁻¹ from Γ, where time reversal makes them meet, and 2.2 meV lower than the band there. Near Γ they part by 2αk, with a linear coefficient α of 0.12 eV Å roughly across [0 0 1] and next to nothing along it. The edge's offset is partly in a direction with less splitting, and parts the levels only as 0.034 Å⁻¹ would at the largest α. The spins mix Rashba's pattern with a radial one. Their component along any one axis makes up at most 53% of their squared length, with each direction of k weighted by its splitting squared. Rashba's pattern makes up 24% of the spins' squared length, with the same weights."]}, "run_times": {"this_property": ["r²SCAN+SOC single point with band energies (46 atoms, 36 k-points, with a search for the band edges over many further k-points): 2.8 min on 16 vCPUs (AMD EPYC)."]}}